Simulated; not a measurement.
{"formula": "Cu4Au3Al", "space_group": "P4/mmm", "property": "Bader charges", "method": {"name": "r²SCAN, with Bader's analysis of the density", "program": "our DFT code", "known_error": "In our tests on over 100 crystals, our DFT code's and VASP's mean charges of an element differed by 0.01 e in the median, and by about 0.3 e at most, in perchlorates, where our DFT code's match a calculation with all the electrons."}, "notes": ["Sites are numbered by element in the order of the structure's list, and are given only where an element's atoms differ by 0.05 e or more.", "A Bader charge is not an oxidation state: in a salt it's usually smaller, and in an alloy it also counts how the atoms share the space.", "Our own script averages the atoms' charges, and gives any maximum of the density on a bond between two like atoms of a non-metal or metalloid to those atoms.", "Electrons between the atoms, as in an electride, count as an atom's unless the density has a maximum there.", "The values leave out spin–orbit coupling."], "structure": {"cell": {"a": 3.138, "c": 11.435}, "sites": [["Cu", "2g", 0, 0, 0.1286], ["Cu", "2g", 0, 0, 0.3888], ["Au", "1c", 0.5, 0.5, 0], ["Au", "2h", 0.5, 0.5, 0.2584], ["Al", "1d", 0.5, 0.5, 0.5]], "relaxed_in": "r²SCAN", "starting_structure": "a calculated one from the Alexandria database"}, "values": {"mean_charges_e": {"Cu": -0.04, "Au": -0.52, "Al": 1.75}, "charges_of_unlike_sites_e": {"Cu1": 0.36, "Cu2": -0.45, "Au1": -0.39, "Au2": -0.59}, "mean_basin_volumes_Å3": {"Cu": 12.4, "Au": 18.7, "Al": 6.9}}, "ground_state": {"method": "r²SCAN", "program": "our DFT code", "energy_above_hull_meV_per_atom": 30, "magnetic_order": "none"}, "notes_on_the_results": {"notes": ["The remaining notes are on the crystal's structure and ground state.", "Another structure of this formula, one from Alexandria in space group Immm, lies 16 meV per atom below the crystal."]}, "run_times": {"this_property": ["Our DFT code, r²SCAN single point with Bader charges (8 atoms, 726 k-points): 22 s on 4 vCPUs (AMD EPYC)."]}}